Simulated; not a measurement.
{"formula": "RbK3In2I6", "space_group": "C2/m", "property": "electric field gradients and quadrupole couplings", "method": {"name": "r²SCAN+rVV10", "program": "dft", "known_error": "In our tests on 74 crystals, 83 quadrupole couplings of various elements lay typically 10% from the measured ones, and within 25% four times in five, though small ones can be far off."}, "notes": ["The gradients are for atoms at rest. Vzz is the tensor's principal value of largest size. A coupling is the size of eQVzz/h, for the isotope's tabulated quadrupole moment Q (Stone, IAEA, INDC(NDS)-0833, 2021). A site's number counts its element's sites in the structure's order.", "Spin–orbit coupling is left out, which can move the gradients at and beside In and I. In our tests it moved some heavy elements' by next to nothing, and Bi's in Bi₂Se₃ by over half.", "The remaining notes are on the crystal's structure and ground state.", "The gap of a halide in r²SCAN+rVV10 is typically 25 to 35% too narrow, by our tests."], "structure": {"cell": {"a": 21.721, "b": 4.96, "c": 9.973, "beta": 103.83}, "sites": [["Rb", "2a", 0, 0, 0], ["K", "2c", 0, 0, 0.5], ["K", "4i", 0.334, 0, 0.1681], ["In", "4i", 0.3317, 0, 0.665], ["I", "4i", 0.1673, 0, 0.5821], ["I", "4i", 0.1701, 0, 0.0859], ["I", "4i", 0.4994, 0, 0.7406]], "relaxed_in": "r²SCAN+rVV10", "starting_structure": "a calculated one from the Alexandria database"}, "values": {"sites": {"Rb": {"Vzz_1e21_V_per_m2": -0.4, "asymmetry": 0.59, "isotope": "87Rb", "quadrupole_coupling_size_MHz": 1.31, "highest_NQR_line_MHz": 0.69}, "K1": {"Vzz_1e21_V_per_m2": 0.44, "asymmetry": 0.43, "isotope": "39K", "quadrupole_coupling_size_MHz": 0.642, "highest_NQR_line_MHz": 0.331}, "K2": {"Vzz_1e21_V_per_m2": -0.22, "asymmetry": 0.46, "isotope": "39K", "quadrupole_coupling_size_MHz": 0.325, "highest_NQR_line_MHz": 0.168}, "In": {"Vzz_1e21_V_per_m2": -0.22, "asymmetry": 0.43, "isotope": "115In", "quadrupole_coupling_size_MHz": 4.09, "highest_NQR_line_MHz": 0.671}, "I1": {"Vzz_1e21_V_per_m2": 1.7, "asymmetry": 0.32, "Vzz_axis": "at 46° to its shortest bond (to In)", "isotope": "127I", "quadrupole_coupling_size_MHz": 28.3, "highest_NQR_line_MHz": 8.33}, "I2": {"Vzz_1e21_V_per_m2": -5.79, "asymmetry": 0.19, "Vzz_axis": "along its bonds to K and Rb", "isotope": "127I", "quadrupole_coupling_size_MHz": 96.2, "highest_NQR_line_MHz": 28.7}, "I3": {"Vzz_1e21_V_per_m2": 5.76, "asymmetry": 0.0, "Vzz_axis": "along its bonds to In and K", "isotope": "127I", "quadrupole_coupling_size_MHz": 95.9, "highest_NQR_line_MHz": 28.8}}}, "ground_state": {"method": "r²SCAN+rVV10", "program": "dft", "energy_above_hull_meV_per_atom": 31, "magnetic_order": "none"}, "notes_on_the_results": {"notes": ["By Löwdin's projections, I1's p orbital along the axis of Vzz holds 1.82 electrons, and the two across it 1.83 each on average; I2's p orbital along the axis of Vzz holds 1.91 electrons, and the two across it 1.83 each on average; I3's p orbital along the axis of Vzz holds 1.84 electrons, and the two across it 1.91 each on average. These counts move charge from anions to cations, so they compare only between sites with like neighbours, and to about 0.03 electron. In our tests an imbalance of under 0.2 electron followed the gradient poorly."]}, "run_times": {"this_property": ["r²SCAN+rVV10 single point with electric field gradients (12 atoms, 96 k-points): 14 s on 16 vCPUs (AMD EPYC).", "r²SCAN+rVV10 single point (12 atoms, 96 k-points): 51 s on 16 vCPUs (Intel Xeon).", "Together these used 17 vCPU-minutes."]}}